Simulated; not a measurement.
{"formula": "NaAtO2F2", "space_group": "Cmcm", "property": "refractive index and optical absorption", "method": {"name": "r²SCAN by independent particles, moved to HSE06's gap, without excitons, local fields, phonons or spin–orbit coupling", "program": "dft", "known_error": "In our tests on 54 crystals with direct gaps over 1.2 eV, it missed the refractive index measured below the gap by 3% on average, while Abbe numbers were about a quarter too high, and absorption near the edge was often only half the measured."}, "notes": ["If p, d or f levels of At form a band edge, spin–orbit coupling mixes them, which can brighten a weak or forbidden transition, though not one that parity forbids.", "The onsets share the error of HSE06's gap. We have no test against measurement on compounds of Po or At, and in our tests on 56 of Tl, Pb or Bi, HSE06 without spin–orbit coupling missed the measured gap by 0.5 eV on average, and was usually too wide.", "Coordinates of k are in the reciprocal axes of the conventional cell.", "The remaining notes are on the crystal's structure and ground state.", "Nearly all the compounds of At from which the hull is built are copies of like elements' compounds, so a missing competing phase is likelier than usual.", "Spin–orbit coupling, left out unless a result names it, is strong in At. In our r²SCAN tests it raised four astatides' formation energies by 0.2 eV per At atom, lowered KAtF₄'s by as much, and narrowed the astatides' gaps by up to 0.9 eV.", "The gap in r²SCAN is typically 20 to 30% too narrow, by our tests.", "With spin–orbit coupling a gap in r²SCAN is usually too narrow, so it needn't be nearer the real one than the gap without."], "caution": "Some of these results are doubtful; see the notes after them.", "values": {"refractive_index_at_long_wavelengths": 1.79, "electronic_permittivity": 3.2, "refractive_index_at_589_nm": 1.82, "refractive_index_at_589_nm_by_polarisation": {"along a": 1.72, "along b": 1.74, "along c": 2.01}, "birefringence_at_long_wavelengths": 0.258, "birefringence_at_589_nm": 0.288, "abbe_number": 31, "onset_of_direct_absorption_at_1_per_μm_eV": 5.73, "onset_above_band_gap_eV": 0.6, "onset_of_direct_absorption_at_10_per_μm_eV": 5.86, "direct_absorption_at_589_nm_per_μm": 0, "efficiency_of_an_ideal_solar_cell_0.5_μm_thick_by_direct_absorption_percent": 0.0}, "structure": {"cell": {"a": 7.19, "b": 7.287, "c": 7.139}, "sites": [["Na", "4a", 0, 0, 0], ["At", "4c", 0, 0.4871, 0.25], ["O", "8f", 0, 0.3141, 0.0477], ["F", "8g", 0.2057, 0.979, 0.25]], "relaxed_in": "r²SCAN", "starting_structure": "a guess, made by putting other elements into another crystal's structure, with its cell estimated from like compounds, by learned potentials and a fit to DFT's volumes"}, "ground_state": {"method": "r²SCAN", "program": "dft", "energy_above_hull_meV_per_atom": 0, "magnetic_order": "none"}, "notes_on_the_results": {"notes": ["Every transition is moved up by 1.11 eV, which makes the least direct gap 5.51 eV, as in HSE06. The band gap in HSE06 is 5.13 eV, and without phonons nothing is absorbed between the two.", "The transition across r²SCAN's least direct gap, at a point near k = (0.59, 0, 0), is forbidden or nearly so: its Kane energy 2|p|²/m is under 0.01 eV. The first transition at that point whose mean Kane energy is 1 eV or more lies 0.95 eV higher.", "The polarisations' onsets lie close together: their spread, from where one reaches 1 per μm to where all do, is 0.08 eV.", "Up to 13 eV, the mean ε₂, smoothed by 0.1 eV, has 6 peaks, of which the lowest in energy and the most prominent are 6.0 at 6.5 eV, 5.7 at 7.4 eV, 2.0 at 10.7 eV and 2.2 at 11.6 eV.", "Spin–orbit coupling, which is left out, narrows the least direct gap by 0.67 eV, and may move the onsets by as much."]}, "run_times": {"this_property": ["HSE06 single point with band energies (12 atoms, 32 k-points, bands at 1 k-point): 13 s on 16 vCPUs (Intel Xeon).", "r²SCAN single point with independent-particle optics, 2 runs (12 atoms, 96 k-points): 16 s (1 k-point for the optics, 23 empty bands) and 3.7 min (40 empty bands, k·p interpolation between the k-points) on 4 vCPUs (Intel Xeon).", "Together these used 19 vCPU-minutes."]}}